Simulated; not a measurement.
{"formula": "YCo3B2", "space_group": "P6/mmm", "property": "relaxed structure and ground state", "method": {"name": "vdW-DF3-opt2", "program": "VASP 6.6.1", "in_general": "The crystal is relaxed with density functional theory in VASP, a plane-wave PAW code, using vdW-DF3-opt2, a nonlocal van der Waals functional, with spin. DFT starts from a learned potential's guess (PET-MAD or PET-OMat) where that lies near the starting structure, and from the starting structure too where the guess goes far. A few collinear magnetic orders are tried wherever a moment survives, and the relaxation keeps the starting symmetry unless such an order lowers it. All this is at 0 K, for perfectly ordered crystals, without zero-point energy, spin–orbit coupling or a Hubbard U. VASP gives the energies, forces and stresses, and our own optimiser moves the atoms and the cell, with the stress corrected for the finite cutoff."}, "values": {"volume_Å3_per_atom": 10.71, "density_g_per_cm3": 7.42, "formation_energy_eV_per_atom": -0.532, "band_gap_eV": 0.0, "magnetic_order": "none"}, "structure": {"cell": {"a": 4.963, "c": 3.013}, "sites": [["Y", "1a", 0, 0, 0], ["Co", "3g", 0.5, 0, 0.5], ["B", "2c", "1/3", "2/3", 0]], "relaxed_in": "vdW-DF3-opt2", "starting_structure": "a measured one from the Crystallography Open Database", "before_relaxation": {"space_group": "P6/mmm", "cell": {"a": 5.051, "c": 3.035}, "sites": [["Y", "1a", 0, 0, 0], ["Co", "3g", 0.5, 0, 0.5], ["B", "2c", "1/3", "2/3", 0]]}}, "measured": ["Measured at an unlisted temperature: a = 5.051 Å and c = 3.035 Å (Ido et al., Journal of Applied Physics, 1994; COD 1510628). The relaxed volume is 4.2% smaller."], "notes_on_the_results": {"notes": ["Relaxed YCo₃B₂: space group P6/mmm, 6 atoms in the primitive cell, 10.71 Å³ per atom, 7.42 g/cm³", "Neighbours: Y has 6 B at 2.87 Å, 12 Co at 2.90 Å and 2 Y at 3.01 Å. Co has 4 B at 2.08 Å, 4 Co at 2.48 Å and 4 Y at 2.90 Å. B has 6 Co at 2.08 Å and 3 Y at 2.87 Å [BCo₆Y₃ tricapped trigonal prism].", "Formation energy: −0.532 eV per atom, from hcp Y (space group P6_3/mmc), ferromagnetic hcp Co (space group P6_3/mmc) and α-rhombohedral B (space group R-3m).", "Magnetism: no moments. No lower state came from starting with parallel or opposed spins.", "Band gap (vdW-DF3-opt2): none, so it is a metal. The density of states at the Fermi level, averaged over about 0.1 eV, is 0.50 per eV per atom."]}, "run_times": {"this_calculation": ["VASP, vdW-DF3-opt2 single point, 14 runs: from 24 s (6 atoms, 539 k-points, light settings) to 4.3 min (12 atoms, 264 k-points, spin-polarised, light settings) on 16 vCPUs, summing to 21 min.", "The learned potential PET-OMat, finite-difference Hessian to precondition DFT's relaxation, 2 runs (6 atoms): 7 to 8 s each on 4 vCPUs (Intel Xeon).", "VASP, vdW-DF3-opt2 relaxation, 2 runs (6 atoms): 2.1 min (360 k-points, 4 steps) and 2.2 min (832 k-points, 3 steps) on 16 vCPUs (AMD EPYC).", "VASP, vdW-DF3-opt2 single point with band energies (6 atoms, 832 k-points, bands at 168 k-points): 91 s on 16 vCPUs (AMD EPYC).", "Together these used 7.3 vCPU-hours."]}}